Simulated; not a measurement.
{"material": "amorphous Nb₀.₉Hf₀.₁O₂.₄₅ on monolayer MoS₂", "family": "amorphous insulators on monolayer channels", "design": {"channel": "MoS2", "host": "Nb", "guest": "Hf", "share": 0.1, "nitrogen": 0}, "what": "one periodic stack of amorphous Nb₀.₉Hf₀.₁O₂.₄₅ and monolayer MoS₂, with two interfaces", "formula": "Hf3Mo12Nb28H8O80S24", "method": "A stack is periodic, with one perfect trigonal prismatic sheet of 12 formula units between the two faces of a film of the insulator. The film was melted and quenched alone by the learned potential PET-MAD, with every mass set to 25 u, and four hydrogens on each face, which extra anions balance (two H₂O in an oxide). Restraints kept it within 21 Å, the anions apart, and each hydrogen on an anion near its face. That potential, with D3's dispersion, laid the sheet on the film and set the stack's height. Then r²SCAN+rVV10 relaxed its atoms for up to about eight steps at Γ, and r²SCAN at one other k-point lined up the sheet and the film's middle by the potentials at their atoms. The insulator's edges are medians over 6 cells of the glass alone, which PET-MAD quenched and r²SCAN relaxed. They are from PBE0 with 1/ε∞ of exact exchange, in one snapshot of PET-MAD's zero-point and 300 K vibrations. The sheet is cut from the 2H crystal, as r²SCAN+rVV10 relaxes that. Its edges are the free sheet's in HSE06, each moved as spin–orbit coupling moves r²SCAN's. The code is our DFT code, but for the crystal, the spin–orbit shifts and the glass's ε∞, which are VASP's.", "check_against_measurements": {"summary": "This method failed its check, against 20 barriers for holes by photoemission on MoS₂ and WS₂ of one or more layers. A change of insulator was 1.31 eV off (root mean square), where 0.5 was allowed and predicting no change gives 1.28. The values were 1.0 eV off, and the worst, one each of TiO₂ and ZnO, 2.5 eV. Three changes of channel on silica were 0.95 eV off, against 0.57. Six conduction edges by internal photoemission were from 0.4 eV too low to 1.4 eV too high. These figures are from before hydrogen was tethered to the anions in the melt. The channel's gap, which the barrier for electrons subtracts, is unchecked, as are the density, the permittivity and the bonds.", "properties": {}}, "caveats": ["The barriers rest on the dipoles of the film's faces, which the potential and the assumed amount of hydrogen set, and the standard errors leave that out. The potential feels no long-range field, and nothing keeps a film unpolarised. So a stack's barriers are for the film's middle, between faces whose own can differ by 2 eV. An insulator that is grown on a sheet may meet it quite differently, and its screening of the sheet's gap isn't included.", "A stack has a gap if r²SCAN gives it over 0.3 eV at its one k-point. The others are averaged in, and the mean is unsound if they are the majority.", "By our own rule, a cell is partly crystallised if its cations' strongest Bragg peak is over half a perfect crystal's. Glassy ones have 0.15 to 0.4 of it, and some lie between.", "The hybrid's gaps of these glasses can miss those of real films by about 2 eV either way. Silica's is 9.9 eV against a measured 8.9 (Afanas'ev and Stesmans, 2000).", "The quick quench leaves defects in some films, such as molecules of water, or silicon with under four anions."], "this_stack": {"electron_barrier_ev": 0.655, "hole_barrier_ev": 2.609, "r2scan_gap_at_one_k_point_ev": 2.066}, "mean_of_all_stacks": {"electron_barrier_ev": 0.423, "hole_barrier_ev": 2.842, "percent_with_a_gap": 100.0}, "partly_crystallised": false, "strongest_bragg_peak_of_the_cations": 0.242, "closest_pair_across_without_hydrogen": {"atoms": "S–O", "angstrom": 2.98}, "hydrogens_on_no_anion": 0, "oxygens_with_two_or_more_hydrogens": 1, "quench_ps": 14.1, "structure_from_learned_potential": {"lattice_angstrom": [[11.0, 0.0, 0.0], [-5.5, 9.526, 0.0], [0.0, 0.0, 26.953]], "sites_fractional": [["Mo", 0.1748, 0.6628, 0.0493], ["S", 0.8413, 0.3292, 0.9918], ["S", 0.8417, 0.3299, 0.1071], ["Mo", 0.3415, 0.9963, 0.0493], ["S", 0.0082, 0.6626, 0.9917], ["S", 0.0082, 0.6627, 0.107], ["Mo", 0.1749, 0.163, 0.0492], ["S", 0.8431, 0.8291, 0.9922], ["S", 0.8428, 0.8298, 0.1068], ["Mo", 0.3414, 0.4962, 0.0492], ["S", 0.008, 0.1627, 0.9917], ["S", 0.0086, 0.1632, 0.107], ["Mo", 0.5075, 0.8296, 0.0495], ["S", 0.1747, 0.4962, 0.9916], ["S", 0.1751, 0.4964, 0.1069], ["Mo", 0.508, 0.3293, 0.0492], ["S", 0.175, 0.9964, 0.9916], ["S", 0.1753, 0.9971, 0.107], ["Mo", 0.6755, 0.6629, 0.0494], ["S", 0.3415, 0.3296, 0.9916], ["S", 0.3416, 0.3301, 0.1068], ["Mo", 0.8418, 0.9959, 0.0494], ["S", 0.5087, 0.6636, 0.9918], ["S", 0.5081, 0.663, 0.1069], ["Mo", 0.6746, 0.1634, 0.0496], ["S", 0.3414, 0.8297, 0.9918], ["S", 0.3409, 0.8298, 0.107], ["Mo", 0.8416, 0.4958, 0.0494], ["S", 0.5083, 0.1629, 0.9917], ["S", 0.5077, 0.1633, 0.1071], ["Mo", 0.0091, 0.8295, 0.0495], ["S", 0.6752, 0.4959, 0.9917], ["S", 0.6748, 0.496, 0.107], ["Mo", 0.0081, 0.3294, 0.0493], ["S", 0.6743, 0.9971, 0.9923], ["S", 0.6747, 0.9964, 0.1071], ["O", 0.8543, 0.1985, 0.7014], ["Nb", 0.9691, 0.7653, 0.5993], ["Nb", 0.7338, 0.554, 0.5272], ["Nb", 0.5136, 0.7209, 0.5046], ["O", 0.0313, 0.0659, 0.715], ["Nb", 0.4248, 0.3532, 0.5582], ["O", 0.9776, 0.2907, 0.3101], ["O", 0.5884, 0.1996, 0.6456], ["O", 0.3654, 0.5727, 0.6646], ["Nb", 0.8515, 0.0294, 0.465], ["O", 0.9985, 0.6785, 0.4384], ["O", 0.9879, 0.0733, 0.8227], ["O", 0.7742, 0.6141, 0.5965], ["Nb", 0.3173, 0.0011, 0.535], ["O", 0.8589, 0.4636, 0.4927], ["O", 0.016, 0.7937, 0.7623], ["O", 0.2097, 0.4456, 0.391], ["O", 0.6207, 0.1969, 0.7348], ["O", 0.9297, 0.3852, 0.3981], ["Nb", 0.6745, 0.9026, 0.3622], ["Nb", 0.9283, 0.6185, 0.7266], ["O", 0.9389, 0.9098, 0.5956], ["Hf", 0.2248, 0.5296, 0.5967], ["O", 0.3173, 0.6686, 0.7615], ["O", 0.8016, 0.8005, 0.3517], ["O", 0.7207, 0.9223, 0.2961], ["O", 0.4513, 0.8032, 0.4575], ["Nb", 0.2139, 0.5371, 0.7116], ["O", 0.7397, 0.606, 0.4562], ["O", 0.1608, 0.5486, 0.4656], ["Nb", 0.6037, 0.3562, 0.6812], ["Nb", 0.8332, 0.4612, 0.4201], ["O", 0.0609, 0.8856, 0.3863], ["O", 0.0919, 0.4114, 0.6521], ["O", 0.4878, 0.7257, 0.3628], ["O", 0.7211, 0.07, 0.6176], ["O", 0.5695, 0.9588, 0.8386], ["Nb", 0.6301, 0.1308, 0.8039], ["Nb", 0.3784, 0.1073, 0.7579], ["O", 0.9815, 0.7227, 0.6671], ["O", 0.798, 0.4447, 0.6919], ["O", 0.6777, 0.8075, 0.6213], ["O", 0.9467, 0.7063, 0.5303], ["Nb", 0.3181, 0.8843, 0.6443], ["O", 0.0135, 0.9895, 0.2698], ["O", 0.9815, 0.1375, 0.6234], ["O", 0.7548, 0.7978, 0.2143], ["O", 0.2127, 0.011, 0.4818], ["O", 0.3435, 0.1592, 0.5725], ["O", 0.2164, 0.0586, 0.7915], ["O", 0.2309, 0.6912, 0.6526], ["Nb", 0.8498, 0.8443, 0.2774], ["O", 0.4431, 0.2819, 0.7233], ["Nb", 0.0184, 0.972, 0.7734], ["O", 0.7635, 0.8909, 0.8957], ["O", 0.8031, 0.1873, 0.8309], ["O", 0.5714, 0.7275, 0.7261], ["O", 0.4922, 0.9087, 0.6841], ["O", 0.8622, 0.0723, 0.3881], ["O", 0.7825, 0.5523, 0.7848], ["O", 0.4238, 0.9483, 0.5879], ["O", 0.1389, 0.1784, 0.3469], ["Nb", 0.3328, 0.6467, 0.4058], ["O", 0.8768, 0.6793, 0.2792], ["Nb", 0.1931, 0.8801, 0.4264], ["Nb", 0.1967, 0.3814, 0.4757], ["O", 0.6789, 0.0042, 0.7538], ["Nb", 0.6357, 0.63, 0.7788], ["O", 0.5368, 0.4317, 0.6329], ["Nb", 0.5635, 0.1006, 0.4319], ["O", 0.3973, 0.5571, 0.4591], ["O", 0.5966, 0.0179, 0.3732], ["O", 0.3229, 0.3193, 0.4988], ["O", 0.8186, 0.8455, 0.7855], ["O", 0.3198, 0.4091, 0.5927], ["O", 0.0833, 0.587, 0.5698], ["Nb", 0.6534, 0.0891, 0.6808], ["O", 0.1354, 0.3905, 0.5368], ["Nb", 0.4984, 0.8276, 0.7698], ["O", 0.8171, 0.576, 0.3683], ["O", 0.168, 0.3628, 0.7337], ["O", 0.2213, 0.8025, 0.4971], ["O", 0.4192, 0.958, 0.7726], ["O", 0.5062, 0.1977, 0.8171], ["Nb", 0.022, 0.2231, 0.6828], ["Hf", 0.572, 0.635, 0.6587], ["O", 0.6125, 0.368, 0.5402], ["O", 0.5658, 0.5719, 0.5329], ["Hf", 0.7762, 0.9757, 0.8297], ["O", 0.4836, 0.4824, 0.7955], ["Nb", 0.8632, 0.7692, 0.4152], ["O", 0.5775, 0.7579, 0.8162], ["O", 0.1751, 0.8773, 0.5938], ["O", 0.7102, 0.0835, 0.4626], ["O", 0.3725, 0.022, 0.4065], ["O", 0.2418, 0.7463, 0.3925], ["O", 0.6959, 0.8733, 0.5241], ["O", 0.3924, 0.6814, 0.556], ["O", 0.0537, 0.5575, 0.735], ["O", 0.6735, 0.5792, 0.7093], ["Nb", 0.0335, 0.2618, 0.3656], ["O", 0.9367, 0.9103, 0.4642], ["Nb", 0.8089, 0.9821, 0.5859], ["O", 0.6478, 0.2935, 0.42], ["O", 0.7006, 0.6335, 0.8613], ["O", 0.3061, 0.0024, 0.6933], ["O", 0.9066, 0.0997, 0.5304], ["O", 0.7081, 0.8356, 0.4293], ["O", 0.4804, 0.0745, 0.4978], ["Nb", 0.0643, 0.6171, 0.5037], ["O", 0.043, 0.2185, 0.4498], ["H", 0.1226, 0.1222, 0.317], ["H", 0.7196, 0.8552, 0.201], ["H", 0.8428, 0.5994, 0.3326], ["H", 0.954, 0.6781, 0.263], ["H", 0.8212, 0.5718, 0.8179], ["H", 0.7241, 0.7235, 0.8778], ["H", 0.6157, 0.5614, 0.8767], ["H", 0.6781, 0.8657, 0.9134]]}, "structure_after_r2scan": {"lattice_angstrom": [[11.0, 0.0, 0.0], [-5.5, 9.526, 0.0], [0.0, 0.0, 26.953]], "sites_fractional": [["Mo", 0.1834, 0.6618, 0.0494], ["S", 0.8496, 0.3287, 0.9915], ["S", 0.8503, 0.3291, 0.1074], ["Mo", 0.3503, 0.9957, 0.0495], ["S", 0.0169, 0.6619, 0.9915], ["S", 0.0169, 0.6617, 0.1075], ["Mo", 0.1832, 0.1621, 0.0492], ["S", 0.852, 0.8282, 0.992], ["S", 0.8515, 0.8291, 0.1071], ["Mo", 0.35, 0.4954, 0.0492], ["S", 0.0162, 0.1616, 0.9912], ["S", 0.0167, 0.1619, 0.1073], ["Mo", 0.5163, 0.8285, 0.0496], ["S", 0.1831, 0.4952, 0.9913], ["S", 0.1833, 0.4949, 0.1072], ["Mo", 0.5165, 0.3288, 0.0494], ["S", 0.1837, 0.9954, 0.9914], ["S", 0.1839, 0.9961, 0.1074], ["Mo", 0.684, 0.6623, 0.0495], ["S", 0.35, 0.3287, 0.9913], ["S", 0.3496, 0.3288, 0.1072], ["Mo", 0.8506, 0.9952, 0.0493], ["S", 0.5173, 0.6625, 0.9914], ["S", 0.5167, 0.6619, 0.1073], ["Mo", 0.6832, 0.1627, 0.0497], ["S", 0.35, 0.8288, 0.9916], ["S", 0.3498, 0.8286, 0.1074], ["Mo", 0.85, 0.4954, 0.0495], ["S", 0.5169, 0.1624, 0.9915], ["S", 0.5165, 0.1625, 0.1075], ["Mo", 0.0178, 0.8288, 0.0496], ["S", 0.6834, 0.4955, 0.9915], ["S", 0.6834, 0.4956, 0.1074], ["Mo", 0.0165, 0.3284, 0.0493], ["S", 0.683, 0.9961, 0.9921], ["S", 0.6836, 0.9951, 0.1075], ["O", 0.8556, 0.2011, 0.7011], ["Nb", 0.9658, 0.7679, 0.5993], ["Nb", 0.731, 0.5534, 0.528], ["Nb", 0.5121, 0.7208, 0.5043], ["O", 0.0304, 0.0665, 0.7153], ["Nb", 0.4217, 0.3519, 0.5589], ["O", 0.9707, 0.2893, 0.3106], ["O", 0.5857, 0.2013, 0.6455], ["O", 0.3683, 0.5741, 0.664], ["Nb", 0.8485, 0.031, 0.4646], ["O", 0.9969, 0.679, 0.4401], ["O", 0.9877, 0.0736, 0.8227], ["O", 0.7682, 0.62, 0.5972], ["Nb", 0.3135, 0.9985, 0.5357], ["O", 0.8552, 0.4626, 0.4932], ["O", 0.0141, 0.7919, 0.7625], ["O", 0.2057, 0.4446, 0.391], ["O", 0.621, 0.2007, 0.7347], ["O", 0.9268, 0.3871, 0.3988], ["Nb", 0.6684, 0.903, 0.362], ["Nb", 0.9288, 0.6191, 0.7265], ["O", 0.9393, 0.9145, 0.5923], ["Hf", 0.2228, 0.5287, 0.5959], ["O", 0.3214, 0.6739, 0.7593], ["O", 0.7928, 0.7985, 0.3512], ["O", 0.7151, 0.9226, 0.2963], ["O", 0.4474, 0.8022, 0.4578], ["Nb", 0.2157, 0.5391, 0.7108], ["O", 0.7357, 0.6056, 0.4575], ["O", 0.1603, 0.5491, 0.4658], ["Nb", 0.6028, 0.3581, 0.6814], ["Nb", 0.8291, 0.4616, 0.4208], ["O", 0.0511, 0.8842, 0.3878], ["O", 0.0927, 0.4126, 0.6518], ["O", 0.4819, 0.7262, 0.3622], ["O", 0.7208, 0.0756, 0.6173], ["O", 0.5689, 0.9565, 0.8369], ["Nb", 0.6289, 0.1321, 0.8038], ["Nb", 0.3768, 0.1082, 0.7576], ["O", 0.9763, 0.7235, 0.6671], ["O", 0.7975, 0.4452, 0.6916], ["O", 0.678, 0.8133, 0.6209], ["O", 0.9435, 0.704, 0.5314], ["Nb", 0.3171, 0.8847, 0.6446], ["O", 0.0028, 0.9877, 0.2693], ["O", 0.9784, 0.1382, 0.6236], ["O", 0.7429, 0.7913, 0.215], ["O", 0.2045, 0.0081, 0.4829], ["O", 0.3413, 0.1578, 0.5729], ["O", 0.2152, 0.0551, 0.7921], ["O", 0.2312, 0.6911, 0.6525], ["Nb", 0.8409, 0.8406, 0.2768], ["O", 0.4415, 0.2828, 0.7235], ["Nb", 0.0173, 0.9725, 0.7739], ["O", 0.7608, 0.8854, 0.8949], ["O", 0.8007, 0.1846, 0.8311], ["O", 0.577, 0.7326, 0.7246], ["O", 0.493, 0.9123, 0.6838], ["O", 0.8568, 0.072, 0.3882], ["O", 0.7809, 0.5506, 0.7842], ["O", 0.422, 0.9486, 0.5878], ["O", 0.1342, 0.1785, 0.3468], ["Nb", 0.3287, 0.6475, 0.4058], ["O", 0.8731, 0.6784, 0.2813], ["Nb", 0.1849, 0.8792, 0.4279], ["Nb", 0.1959, 0.3812, 0.4751], ["O", 0.6805, 0.0078, 0.7526], ["Nb", 0.6359, 0.6304, 0.7778], ["O", 0.5324, 0.4299, 0.6323], ["Nb", 0.5584, 0.1007, 0.4317], ["O", 0.3956, 0.5573, 0.4587], ["O", 0.5893, 0.018, 0.3729], ["O", 0.3208, 0.3184, 0.4991], ["O", 0.8186, 0.8454, 0.7858], ["O", 0.3119, 0.403, 0.5927], ["O", 0.0795, 0.5842, 0.5697], ["Nb", 0.6544, 0.0935, 0.6808], ["O", 0.1342, 0.3896, 0.5363], ["Nb", 0.5021, 0.8317, 0.7686], ["O", 0.8155, 0.5814, 0.3699], ["O", 0.1686, 0.3645, 0.7335], ["O", 0.2197, 0.802, 0.4981], ["O", 0.4231, 0.9633, 0.7721], ["O", 0.5067, 0.2002, 0.817], ["Nb", 0.0232, 0.2245, 0.683], ["Hf", 0.5745, 0.638, 0.6576], ["O", 0.6116, 0.368, 0.5412], ["O", 0.5615, 0.5704, 0.5338], ["Hf", 0.7746, 0.9745, 0.8303], ["O", 0.4804, 0.4852, 0.7926], ["Nb", 0.8531, 0.7687, 0.4148], ["O", 0.577, 0.7573, 0.8148], ["O", 0.1722, 0.8769, 0.595], ["O", 0.7009, 0.0776, 0.4622], ["O", 0.3656, 0.0181, 0.4081], ["O", 0.236, 0.745, 0.3937], ["O", 0.6936, 0.8733, 0.5237], ["O", 0.3928, 0.6819, 0.5564], ["O", 0.0555, 0.5597, 0.7344], ["O", 0.6712, 0.5772, 0.7083], ["Nb", 0.0295, 0.2631, 0.3657], ["O", 0.9294, 0.9102, 0.4653], ["Nb", 0.8076, 0.9867, 0.5854], ["O", 0.6441, 0.2942, 0.4203], ["O", 0.6959, 0.6292, 0.8604], ["O", 0.3036, 0.002, 0.6938], ["O", 0.9014, 0.1056, 0.5297], ["O", 0.7021, 0.8324, 0.4289], ["O", 0.4749, 0.0767, 0.4976], ["Nb", 0.062, 0.6153, 0.5035], ["O", 0.0395, 0.2194, 0.4494], ["H", 0.1158, 0.1252, 0.316], ["H", 0.718, 0.8513, 0.197], ["H", 0.8397, 0.6056, 0.3337], ["H", 0.9545, 0.682, 0.2665], ["H", 0.8185, 0.5705, 0.8175], ["H", 0.7198, 0.7186, 0.8776], ["H", 0.6128, 0.5561, 0.8765], ["H", 0.6846, 0.8703, 0.9166]]}, "definitions": "The barrier for holes is the channel's valence edge less the insulator's, and that for electrons is the insulator's conduction edge less the channel's. By our own rule, the glass's valence edge passes over one filled level for every 20 anions, which in oxides usually puts it 0.2 to 0.7 eV under the highest, and with nitrogen can put it further. Its conduction edge passes over up to as many empty levels that are spread over fewer than ten atoms.", "run_times": ["r²SCAN and HSE06 on the channel in our DFT code, 2 runs (3 to 12 atoms): 8 to 30 s each on 16 vCPUs (AMD EPYC, Intel Xeon).", "melt, quench and vibrations of the glass with PET-MAD, 6 runs (100 atoms): 1,700 to 2,120 s each on 4 vCPUs (AMD EPYC).", "r²SCAN relaxation of the glass in our DFT code, 6 runs (100 atoms): 446 to 1,122 s each on 16 vCPUs (AMD EPYC, Intel Xeon).", "levels of the glass in our DFT code, once with HSE06 and twice with dielectric-dependent PBE0, 6 runs (100 atoms): 338 to 763 s each on 16 vCPUs (AMD EPYC, Intel Xeon).", "melt and quench of the film with PET-MAD, 16 runs (119 atoms): 1,902 to 2,332 s each on 4 vCPUs (AMD EPYC).", "relaxation of the sheet on the film with PET-MAD and D3, 16 runs (155 atoms): 272 to 881 s each on 4 vCPUs (AMD EPYC, Intel Xeon).", "r²SCAN+rVV10 relaxation of the stack in our DFT code, 16 runs (155 atoms): 71 to 237 s each on 16 vCPUs (AMD EPYC, Intel Xeon)."]}